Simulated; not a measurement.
{"conductor": "TiN (rock salt)", "boundary": "Σ19 (331)[1-10] symmetric tilt boundary", "disorientation_deg": 26.5, "series": ["The resistance of grain boundaries in TiN (rock salt): symmetric tilt about [1-10]", "The resistance of the Σ19 (331)[1-10] symmetric tilt boundary in cubic conductors"], "method": "Landauer transmission at zero bias between two semi-infinite perfect crystals, from plane-wave PAW DFT in our DFT code, in r²SCAN, PBEsol and LDA, all on one structure. The junction's potential comes from a slab of 202 atoms, with about 15 Å or more of each crystal, k-points that span 57 Å or more, Fermi–Dirac occupations at 300 K and no search for lower electronic states. Each crystal's potential comes from a bulk run of its own. The plane waves fade out smoothly around 510 eV in r²SCAN, 480 eV in PBEsol and 510 eV in LDA. The conductance per area, G, is averaged over the electrons' energies at 300 K, with the atoms at rest, and is summed over 363 inequivalent k-points in r²SCAN, which the program refined. With G₁ and G₂ the perfect crystals' ballistic conductances, the specific resistance is 1/G − (1/G₁ + 1/G₂)/2, a formula that takes the arriving electrons' directions to be randomised. G is both spins' sum, as if they mixed freely in the crystals. 1 fΩ m² is 10⁻¹⁵ Ω m². In r²SCAN, PBEsol and LDA we left out the program's second self-consistent run, at 300 K and on refined k-points.", "structure_found_by": "The clean boundary is flat, ordered and at 0 K. 3,587 trials on interatomic potentials, ranked by the learned potential PET-MAD, proposed its forms, at the crystal's own composition. r²SCAN relaxed the best in a periodic bicrystal, whose boundaries are about 13 Å apart, and this is the lowest that ended soundly, or the simplest that ties with it. It was then set between two perfect crystals at r²SCAN's lattice, which were held at the offset of that bicrystal's grains, and r²SCAN relaxed the 19 Å between them again, in a slab with about 7 Å or more of each.", "tests": "On 15 ordered grain boundaries in 11 conductors, 25 Å of each crystal in the slab changed the resistance by at most 0.5%. Relaxing a region about 10 Å thicker around each of those boundaries changed its resistance by at most 2%. As a second code, SIESTA with TBtrans repeated 200 of our smaller ordered boundaries in PBEsol, on the same structures and by the same formula. Of those, 95 had a guest, and 183 were drawn at random. It gave no result on 2 more. Our DFT code's whole resistance differed from SIESTA's by a median 1.3%, and by at most 20%.", "lab_check": "We found no usable measurement of the resistance of a boundary or fault in such a compound. On elemental metals' clean boundaries this method missed its lab check, as in earlier studies, since real polycrystals resisted up to several times as much.", "doubts": ["Some of these results are doubtful; see the notes after them."], "results": {"r²SCAN": {"specific_resistance_fOhm_m2": 0.907, "conductance_per_fOhm_m2": 0.5935, "perfect_crystal's_ballistic_conductance_per_fOhm_m2": 1.29, "percent_of_channels_reflected": 53.8, "specific_resistance_by_spin_fOhm_m2": {"up": 1.73, "down": 1.9}, "program's_estimate_of_the_k_sum's_error_in_the_conductance_percent": 0.7}, "PBEsol": {"specific_resistance_fOhm_m2": 0.91, "conductance_per_fOhm_m2": 0.5921, "perfect_crystal's_ballistic_conductance_per_fOhm_m2": 1.28, "percent_of_channels_reflected": 53.9, "specific_resistance_by_spin_fOhm_m2": {"up": 1.82, "down": 1.82}, "program's_estimate_of_the_k_sum's_error_in_the_conductance_percent": 0.6}, "LDA": {"specific_resistance_fOhm_m2": 0.919, "conductance_per_fOhm_m2": 0.5886, "perfect_crystal's_ballistic_conductance_per_fOhm_m2": 1.28, "percent_of_channels_reflected": 54.1, "specific_resistance_by_spin_fOhm_m2": {"up": 1.84, "down": 1.84}, "program's_estimate_of_the_k_sum's_error_in_the_conductance_percent": 0.6}}, "range_across_methods_as_percent_of_their_mean": 1.3, "resistivity_that_one_such_boundary_across_a_line_every_10_nm_would_add_uOhm_cm": {"r²SCAN": 9.07, "PBEsol": 9.1, "LDA": 9.19}, "copper_calculated_likewise": {"boundary": "Σ5 (210)[001] symmetric tilt boundary", "specific_resistance_fOhm_m2": {"r²SCAN": 0.142, "PBEsol": 0.14, "LAK": 0.146}, "this_boundary's_over_that": {"r²SCAN": 6.4, "PBEsol": 6.5}}, "the_boundary": {"about": "In r²SCAN, for the clean boundary in the periodic bicrystal. A bond joins unlike atoms within 2.64 Å. An atom is disturbed if its neighbours lie, as a root mean square, over a tenth of the shortest bond from their places in either grain.", "lattice_constants_A": [4.232, 4.232, 4.232], "energy_J_m2": 2.339, "excess_volume_A3_per_A2": 0.51, "repeat's_area_A2": 39.0, "the_boundary's_plane_is": "a glide plane", "disturbed_atoms_per_nm2": 61.5, "net_bonds_missing_per_nm2": 15.4, "shortest_distances_A": {"bicrystal": {"N–N": 2.69, "N–Ti": 1.98, "Ti–Ti": 2.78}, "bulk": {"N–N": 2.99, "N–Ti": 2.12, "Ti–Ti": 2.99}}}, "its_electrons": {"method": "r²SCAN", "percent_reflected_at_0.15_eV_below_the_Fermi_level_at_it_and_0.15_eV_above": [53, 54, 55], "least_and_most_Bader_charge_e": {"between_the_crystals": {"Ti": [1.58, 1.89], "N": [-1.84, -1.72]}, "in_the_lower_crystal": {"N": -1.83, "Ti": 1.83}}, "least_and_most_moment_muB": {"Ti": [-0.01, 0.29], "N": [0.0, 0.01]}}, "structure": {"repeat_in_the_plane_A": [[5.9852, 0.0, 0.0], [-1.4963, 6.5222, 0.0]], "lower_crystal": {"fills_the_heights_below_A": 3.412, "vectors_A": [[-2.9926, 0.0, 0.0], [-1.4963, -6.5222, 0.0], [1.4963, 2.4029, 0.9709]], "atoms_A": [["Ti", 4.489, 6.522, 6.568], ["N", 4.489, 5.149, 9.966]]}, "atoms_between_A": [["Ti", 4.49, 5.831, 3.652], ["Ti", 1.497, 5.832, 3.657], ["N", 4.488, 3.774, 4.139], ["N", 1.496, 3.773, 4.14], ["Ti", 1.495, 1.711, 4.612], ["Ti", 4.492, 1.712, 4.608], ["N", 0.004, 6.177, 5.105], ["N", 2.988, 6.176, 5.105], ["Ti", 2.994, 4.117, 5.597], ["Ti", -0.002, 4.119, 5.59], ["N", 2.992, 2.057, 6.071], ["N", 0.001, 2.055, 6.075], ["Ti", -1.499, 6.513, 6.55], ["Ti", 2.991, 0.002, 6.589], ["N", 1.498, 4.461, 7.058], ["N", 4.489, 4.463, 7.059], ["Ti", 4.487, 2.399, 7.519], ["Ti", 1.492, 2.404, 7.528], ["N", 1.512, 0.342, 8.021], ["N", 4.475, 0.343, 8.023], ["Ti", 0.002, 4.81, 8.519], ["Ti", 2.993, 4.822, 8.527], ["N", 2.991, 2.741, 8.969], ["N", 0.001, 2.742, 8.975], ["Ti", 0.004, 0.666, 9.403], ["Ti", 2.994, 0.689, 9.57], ["N", 1.496, 5.163, 9.981], ["N", 4.49, 5.161, 9.987], ["Ti", 4.474, 3.035, 10.434], ["Ti", 1.524, 3.059, 10.457], ["N", 4.537, 1.034, 10.913], ["N", 1.447, 1.021, 10.915], ["Ti", 0.001, 5.54, 11.445], ["Ti", 2.982, 5.58, 11.462], ["N", 2.993, 3.481, 11.772], ["N", 0.002, 3.388, 11.802], ["Ti", 0.01, 1.261, 12.263], ["N", 4.493, 5.818, 13.049], ["Ti", 4.485, 3.797, 13.11], ["Ti", 1.493, 3.797, 13.161], ["N", 1.5, 5.818, 13.222], ["Ti", 3.002, 1.261, 14.008], ["N", 2.995, 3.388, 14.469], ["N", 0.001, 3.481, 14.499], ["Ti", -0.01, 5.58, 14.809], ["Ti", 2.993, 5.54, 14.826], ["N", 1.545, 1.034, 15.358], ["N", 4.439, 1.021, 15.356], ["Ti", 4.517, 3.059, 15.814], ["Ti", 1.481, 3.035, 15.837], ["N", 1.497, 5.161, 16.284], ["N", 4.489, 5.163, 16.29], ["Ti", 0.002, 0.689, 16.701], ["Ti", 2.996, 0.666, 16.868], ["N", 2.994, 2.742, 17.296], ["N", -0.002, 2.741, 17.302], ["Ti", 0.0, 4.822, 17.744], ["Ti", 2.995, 4.81, 17.752], ["N", 1.482, 0.343, 18.248], ["N", 4.504, 0.342, 18.25], ["Ti", 4.485, 2.404, 18.743], ["Ti", 1.495, 2.399, 18.752], ["N", 1.496, 4.463, 19.212], ["N", 4.491, 4.461, 19.213], ["Ti", -0.002, 0.002, 19.682], ["Ti", 1.494, 6.513, 19.722], ["N", -0.001, 2.057, 20.2], ["N", 2.993, 2.055, 20.196], ["Ti", 2.99, 4.119, 20.681], ["Ti", 0.001, 4.117, 20.674], ["N", 2.996, 6.177, 21.166], ["N", -0.005, 6.176, 21.166], ["Ti", 1.499, 1.712, 21.663], ["Ti", 4.488, 1.711, 21.659], ["N", 1.495, 3.774, 22.132], ["N", 4.489, 3.773, 22.131], ["Ti", 4.49, 5.832, 22.614], ["Ti", 1.497, 5.831, 22.619]], "upper_crystal": {"fills_the_heights_above_A": 22.859, "vectors_A": [[2.9926, 0.0, 0.0], [1.4963, 6.5222, 0.0], [-1.4963, -2.4029, 0.9709]], "atoms_A": [["Ti", 0.0, 0.0, 19.703], ["N", 0.0, 1.373, 23.102]]}}, "notes_on_the_results": {"doubts": ["In PBEsol and LDA: the program warned of lost moment.", "In the transmission's longer slab r²SCAN leaves a force of 0.20 eV/Å on a relaxed atom."]}, "run_times": ["r²SCAN relaxation between two leads, in our DFT code (134 atoms): 467 s on 32 vCPUs (Intel Xeon).", "r²SCAN transmission in our DFT code (202 atoms): 249 s on one H100.", "PBEsol transmission in our DFT code (202 atoms): 240 s on one H100.", "LDA transmission in our DFT code (202 atoms): 194 s on one H100."]}